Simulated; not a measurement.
{"formula": "Y2ScIn3Te6", "space_group": "C2/m", "property": "band gap", "method": {"name": "HSE06, without phonons or spin–orbit coupling, but for the values that name the coupling", "program": "dft"}, "notes": ["The change that spin–orbit coupling makes to the gap is from HSE06 made self-consistent with it.", "In our tests on 16 gaps under 4 eV, HSE06 with the coupling was 0.2 eV narrower than measured on average, and it can be 1 eV narrower in an ionic crystal.", "Coordinates of k are in the reciprocal axes of the conventional cell."], "caution": "Some of these results are doubtful; see the notes after them.", "structure": {"cell": {"a": 7.487, "b": 12.955, "c": 8.353, "beta": 107.35}, "sites": [["Y", "4g", 0, 0.334, 0], ["Sc", "2a", 0, 0, 0], ["In", "2d", 0, 0.5, 0.5], ["In", "4h", 0, 0.1706, 0.5], ["Te", "4i", 0.2483, 0, 0.7786], ["Te", "8j", 0.233, 0.1609, 0.2167]], "relaxed_in": "r²SCAN+rVV10", "starting_structure": "a calculated one from the Alexandria database"}, "values": {"band_gap_eV": 0.07, "gap_type": "indirect", "valence_top_at": "zone-boundary point k = (0, 0, 0.5)", "conduction_bottom_at": "zone-boundary point k = (0.5, 0.5, −0.5)", "least_direct_gap_eV": 0.71, "least_direct_gap_at": "zone-boundary point k = (0, 0, 0.5)", "band_gap_with_spin_orbit_eV": 0.0}, "ground_state": {"method": "r²SCAN+rVV10", "program": "dft", "energy_above_hull_meV_per_atom": 24, "band_gap_eV": 0.0, "band_gap_with_spin_orbit_eV": 0.0, "magnetic_order": "none"}, "notes_on_the_results": {"notes": ["With the coupling, any gap is under 0.05 eV.", "The remaining notes are on the crystal's structure and ground state.", "The ground state's bands, in r²SCAN+rVV10, touch or overlap only slightly, and that functional can close a real gap."], "on_the_method": {"known_error": "In our tests on 27 semiconductors to which it gave under 1 eV, HSE06 missed the measured gap by 0.2 eV on average."}}, "run_times": {"this_property": ["HSE06 single point with band energies, 6 runs (12 atoms): from 29 s (12 k-points, bands at 5 k-points) to 68 s (45 k-points, bands at 7 k-points) on 16 vCPUs (AMD EPYC), summing to 4.3 min.", "HSE06+SOC single point with band energies (12 atoms, 3×3×3 k-mesh, bands at 2 k-points): 4.5 min on 16 vCPUs (AMD EPYC).", "Together these used 2.4 vCPU-hours."]}}